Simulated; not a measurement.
{"formula": "SrCl2", "space_group": "Fm-3m", "property": "Seebeck coefficient against doping and temperature", "of": {"carriers": "holes"}, "method": {"name": "Boltzmann equation at a constant relaxation time, on HSE06's bands with spin–orbit coupling, as our own script fitted them to its levels and r²SCAN's", "program": "The DFT code and BoltzTraP2 26.3.1", "known_error": "In our only tests with gaps over 1 eV in r²SCAN, on three oxides and TiCoSb, whose gaps reach 2.2 eV, it fell short of all 14 measured coefficients, typically by a third."}, "notes": ["BoltzTraP2 interpolated the bands from 128 k-points that symmetry leaves distinct, and misses further points near the edges by about 1 meV.", "Each mass is that of one parabolic band with as many holes and the same conductivity or Seebeck coefficient.", "While one sign of carrier conducts, the coefficient depends on how the relaxation time changes with energy, and not on its length. The second set of values has scattering in proportion to the density of states, which in doped crystals missed measurements by more, nearly always falling short, and sometimes had the wrong sign.", "Doping only moves the Fermi level in the static crystal's bands, which is crude at 10²¹ per cm³. Phonon drag and polarons are left out, and whether the crystal can be so doped or so heated isn't calculated.", "The remaining notes are on the crystal's structure and ground state.", "A real form can lie above another if it is made at high pressure or temperature. DFT can also misrank two forms, as r²SCAN puts rutile above anatase, and hcp Co above bcc.", "The gap of a halide in r²SCAN+rVV10 is typically 25 to 35% too narrow, by our tests."], "caution": "Some of these results are doubtful; see the notes after them.", "values": {"net_doping_per_cm3": [1e+18, 1e+19, 1e+20, 1e+21], "seebeck_coefficient_microvolt_per_K": {"300 K": [666, 468, 274, 105], "600 K": [753, 555, 358, 170], "900 K": [812, 614, 417, 227]}, "seebeck_coefficient_with_scattering_by_density_of_states_microvolt_per_K": {"300 K": [610, 413, 222, 71], "600 K": [700, 502, 306, 123], "900 K": [751, 553, 356, 165]}, "conductivity_over_relaxation_time_1e18_per_ohm_m_s": {"300 K": [0.026, 0.26, 2.6, 25], "600 K": [0.024, 0.24, 2.4, 22], "900 K": [0.02, 0.2, 2.0, 19]}, "fermi_level_below_the_valence_band_top_eV": {"300 K": [-0.14, -0.08, -0.01, 0.09], "600 K": [-0.33, -0.21, -0.09, 0.06], "900 K": [-0.55, -0.37, -0.19, 0.01]}, "conductivity_mass_in_electron_masses": {"300 K": [1.1, 1.1, 1.1, 1.1], "600 K": [1.2, 1.2, 1.2, 1.3], "900 K": [1.4, 1.4, 1.4, 1.5]}, "seebeck_mass_in_electron_masses": {"300 K": [3.8, 3.8, 3.8, 3.8], "600 K": [3.7, 3.7, 3.7, 3.7], "900 K": [3.9, 4.0, 4.0, 4.0]}, "highest_power_factor_over_relaxation_time_1e10_W_per_m_K2_s": {"300 K": 29, "600 K": 64, "900 K": 98}, "doping_at_that_power_factor_per_cm3": {"300 K": 6e+20, "600 K": 1e+21, "900 K": 1e+21}, "seebeck_coefficient_at_that_power_factor_microvolt_per_K": {"300 K": 140, "600 K": 170, "900 K": 227}, "gap_of_these_bands_eV": 6.67}, "structure": {"cell": {"a": 6.951}, "sites": [["Sr", "4a", 0, 0, 0], ["Cl", "8c", 0.25, 0.25, 0.25]], "relaxed_in": "r²SCAN+rVV10", "starting_structure": "a measured one from the Crystallography Open Database"}, "ground_state": {"method": "r²SCAN+rVV10", "program": "dft", "energy_above_hull_meV_per_atom": 9, "magnetic_order": "none"}, "notes_on_the_results": {"notes": ["The bands are r²SCAN's, corrected by a fit to HSE06's own levels at 56 k-points. Near the edges the fit misses a point that is left out of it by about 1 meV, on average.", "The bands have a gap of 6.67 eV, against a gap of 5.98 eV in r²SCAN with spin–orbit coupling.", "Within 0.3 eV of their top, the valence bands have maxima at X (3 valleys). Valleys with a barrier of under 15 meV between them count as one.", "The highest power factor is sought among the dopings of 10¹⁷ to 10²¹ per cm³ that give the coefficient the carriers' own sign, and leave the Fermi level within 0.5 eV of the gap. At 600 and 900 K it is still rising at one of those limits.", "The remaining notes are on the crystal's structure and ground state.", "The crystal lies 9 meV per atom above another structure of this formula, one built by analogy with a form of EuCl₂, in space group Pnma."]}, "run_times": {"this_property": ["r²SCAN single point, 2 runs (3 atoms): 5 s (5×5×5 k-mesh) and 5 s (432 k-points) on 4 vCPUs (AMD EPYC).", "r²SCAN single point with band energies, 3 runs (3 atoms, 5×5×5 k-mesh): from 3 s (bands at 6 k-points) to 5 s (bands at 47 k-points) on 4 vCPUs (AMD EPYC), summing to 12 s.", "r²SCAN+SOC single point with band energies, 5 runs (3 atoms, 5×5×5 k-mesh): from 5 s (bands at 8 k-points) to 13 s (bands at 95 k-points) on 4 vCPUs (AMD EPYC), summing to 41 s.", "Gaussian-process model of a hybrid's correction to the bands, 3 runs: 1 to 2 s each on 4 vCPUs (AMD EPYC), summing to 4 s.", "HSE06+SOC single point with band energies, 2 runs (3 atoms, 4×4×4 k-mesh, light settings): 15 s (bands at 20 k-points) and 16 s (bands at 28 k-points) on 16 vCPUs (AMD EPYC).", "BoltzTraP2, band interpolation and Boltzmann transport (3 atoms, 6 bands, 128 irreducible k-points): 6 s on 4 vCPUs (AMD EPYC).", "BoltzTraP2, band interpolation and search for valleys (3 atoms, 6 bands, 128 irreducible k-points): 3 s on 4 vCPUs (Intel Xeon).", "Together these used 13 vCPU-minutes."]}}